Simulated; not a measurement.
{"formula": "NaLiVBr6", "space_group": "C2", "property": "band gap", "method": {"name": "HSE06, without phonons or spin–orbit coupling", "program": "dft", "known_error": "In our tests on 44 magnetic insulators of 3d metals, HSE06 missed the measured gap, mostly an edge of absorption, by 0.7 eV on average, and was usually too wide."}, "notes": ["The least direct gap is taken within one spin.", "HSE06 can hold up moments and open a false gap in a compound that is really a metal, as many with one d electron or a mixed valence are.", "Coordinates of k are in the reciprocal axes of the conventional cell.", "The remaining notes are on the crystal's structure and ground state.", "The crystal's structure is within 0.1 Å of space group P312.", "r²SCAN+U+rVV10 can choose the wrong magnetic order, or give one to a crystal that really has none.", "A U can give moments to a compound with one d electron that really has none, as it does the metal SrVO₃, and VO₂, whose ions really pair.", "With a U, an order of the d orbitals can distort a crystal far more than it really does."], "caution": "The crystal's structure or ground state is in some doubt; see the notes after the results.", "structure": {"cell": {"a": 6.639, "b": 11.47, "c": 6.242, "beta": 90.42}, "sites": [["Na", "2a", 0, 0, 0], ["Li", "2b", 0, 0.668, 0.5], ["V", "2b", 0, 0.3332, 0.5], ["Br", "4c", 0.14, 0.4916, 0.7311], ["Br", "4c", 0.1652, 0.1873, 0.7317], ["Br", "4c", 0.193, 0.827, 0.7296]], "relaxed_in": "r²SCAN+U+rVV10 (U = 1 eV on V)", "starting_structure": "a calculated one from the Alexandria database"}, "values": {"band_gap_eV": 1.47, "gap_type": "indirect", "valence_top_at": "zone-boundary point k = (0, 1, 0)", "conduction_bottom_at": "Γ", "least_direct_gap_eV": 1.53, "least_direct_gap_at": "Γ", "sizes_of_the_largest_moments_within_atomic_spheres_μB": {"V": 1.06}}, "ground_state": {"method": "r²SCAN+U+rVV10", "program": "dft", "energy_above_hull_meV_per_atom": 59, "band_gap_eV": 0.45, "magnetic_order": "ferromagnetic", "kind_of_order_is_decided_in_this_method": false}, "notes_on_the_results": {"notes": ["Both edges belong to the majority spin.", "The remaining notes are on the crystal's structure and ground state.", "The crystal's relaxation began in space group P312 with 9 atoms in the primitive cell, and didn't keep that symmetry.", "The magnetic order is undecided, since the lowest states are too close to rank with confidence.", "The gap depends on the order: in r²SCAN+U+rVV10 and on the same k-points, another state, with opposed spins and no net moment, has a gap that is 0.23 eV wider."]}, "run_times": {"this_property": ["HSE06 single point with band energies (9 atoms, 36 k-points, bands at 6 k-points, spin-polarised): 48 s on 16 vCPUs (Intel Xeon)."]}}